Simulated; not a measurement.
{"formula": "CaSc2Pd4Ge4", "space_group": "Immm", "property": "relaxed structure and formation energy", "method": {"name": "r²SCAN", "program": "dft", "known_error": "On alloys and other crystals with few anions or none in our tests, it missed measured formation enthalpies by 0.05 eV per atom and volumes by 1.5% on average. Its competing phases and elements may have used one too. Put on one zero, their energies agreed within 0.13 meV per atom in nine of ten, but about one magnetic run in fifty ended in another state."}, "notes": ["A learned potential took the relaxation's first steps, and DFT finished it. No distortion of lower symmetry was looked for, except any that an order of spins or orbitals brings, so the crystal may be unstable against one.", "The hull is built from a list of measured and predicted phases of these elements, in the same method. Most of those were relaxed by a learned potential and then loosely by DFT, which in a few left the potential's cell as it was.", "In our tests the cohesive energies of 22 transition metals missed by 0.4 eV per atom on average, and a compound carries its elements' errors in proportion.", "The states at the Fermi level are averaged over about 0.1 eV.", "A label such as Ge1 counts that element's sites, in the structure's order.", "Our list of phases has no other structure of this formula, so none was compared."], "structure": {"cell": {"a": 4.02, "b": 7.146, "c": 13.491}, "sites": [["Ca", "2a", 0, 0, 0], ["Sc", "4j", 0.5, 0, 0.3771], ["Pd", "8l", 0, 0.2986, 0.3251], ["Ge", "4h", 0, 0.1756, 0.5], ["Ge", "4i", 0, 0, 0.225]], "relaxed_in": "r²SCAN", "before_relaxation": {"source": "a calculated one, made by putting other elements into a structure from the Materials Project or the Crystallography Open Database and relaxing it with the learned potential PET-OMat", "space_group": "Immm", "cell": {"a": 4.033, "b": 7.215, "c": 13.617}, "sites": [["Ca", "2a", 0, 0, 0], ["Sc", "4j", 0.5, 0, 0.377], ["Pd", "8l", 0, 0.2992, 0.3255], ["Ge", "4h", 0, 0.1742, 0.5], ["Ge", "4i", 0, 0, 0.2245]]}}, "values": {"formation_energy_eV_per_atom": -0.886, "energy_above_hull_meV_per_atom": 0, "cohesive_energy_eV_per_atom": 4.71, "band_gap_eV": 0.0, "states_at_fermi_level_per_eV_per_atom": 0.3, "unenhanced_sommerfeld_coefficient_mJ_per_K2_per_mol_of_atoms": 0.7, "density_g_per_cm3": 7.25, "volume_Å3_per_atom": 17.62, "magnetic_order": "none", "dimensions_of_bonding": 3, "is_polar": false, "nearest_neighbours_Å": {"Ge–Ge": 2.51, "Pd–Ge": 2.52, "Sc–Ge": 2.87, "Ca–Ge": 3.04}, "neighbours": {"Ca": "6 Ge (2 at 3.04 and 4 at 3.07 Å) and 8 Pd at 3.42 Å", "Sc": "6 Ge (2 at 2.87 and 4 at 2.89 Å), 6 Pd (4 at 3.01 and 2 at 3.08 Å) and 1 Sc at 3.32 Å", "Pd": "4 Ge (2 at 2.52 and 2 at 2.56 Å), 3 Pd (1 at 2.88 and 2 at 2.94 Å), 3 Sc (2 at 3.01 and 1 at 3.08 Å) and 2 Ca at 3.42 Å", "Ge1": "1 Ge at 2.51 Å, 2 Pd at 2.52 Å, 4 Sc at 2.89 Å and 2 Ca at 3.07 Å", "Ge2": "6 Pd (2 at 2.52 and 4 at 2.56 Å), 2 Sc at 2.87 Å and 1 Ca at 3.04 Å"}, "shortest_distances_of_other_pairs_Å": {"Ca–Sc": 3.94}, "lowest_mixture_of_other_formulas": [{"formula": "ScPdGe", "space_group": "P-62m", "share_of_atoms": 0.545, "formation_energy_eV_per_atom": -0.973, "structure_is_from": "the Materials Project"}, {"formula": "CaPd2Ge2", "space_group": "I4/mmm", "share_of_atoms": 0.455, "formation_energy_eV_per_atom": -0.729, "structure_is_from": "the Materials Project"}], "energy_above_that_mixture_meV_per_atom": -24}, "notes_on_the_results": {"notes": ["The formation energy is relative to fcc Ca, hcp Sc (ferromagnetic in r²SCAN, unlike the real metal; the moments lower that metal by about 40 meV per Sc atom), fcc Pd (ferromagnetic in r²SCAN, unlike the real metal; the moments lower that metal by about 10 meV per Pd atom) and diamond Ge.", "No lower state came from starting with parallel or opposed spins."]}, "run_times": {"relaxation_and_ground_state": ["The learned potential PET-MAD, first guess at the structure, which DFT may not use (11 atoms): 13 s on 4 vCPUs (AMD EPYC).", "r²SCAN single point, 8 runs (11 atoms): from 13 s (192 k-points, light settings) to 39 s (192 k-points, spin-polarised, light settings) on 4 vCPUs (AMD EPYC), summing to 3.0 min.", "r²SCAN single point, 4 runs (22 atoms, spin-polarised, light settings): from 20 s (96 k-points) to 40 s (120 k-points) on 16 vCPUs (AMD EPYC), summing to 1.8 min.", "r²SCAN relaxation (11 atoms, 192 k-points, 5 steps): 13 s on 16 vCPUs (AMD EPYC).", "r²SCAN single point with band energies (11 atoms, 240 k-points, bands at 193 k-points): 19 s on 16 vCPUs (AMD EPYC).", "Together these used 51 vCPU-minutes."]}}